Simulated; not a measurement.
{"formula": "Sc5SeS4", "space_group": "Immm", "property": "surface energy and work function", "of": {"face": "(0 1 1)", "termination": "half a plane of Se, with Sc at 0.54 Å beneath it as cut"}, "method": {"name": "r²SCAN on a slab", "program": "dft", "known_error": "In our r²SCAN tests, work functions were 0.2 eV too low on average and up to 0.7 (37 faces of 16 crystals), and five elements' mean surface energies within 21% of measurement; compounds' are untested."}, "notes": ["The surface stress is rough: in our test on one face of a metal, it went from 0.8 to 1.9 N/m with the mesh and the thickness.", "The cut leaves half of one plane on each side, and a face that ends in a whole plane can have very different values.", "The cut breaks 11.1 Sc–S (2.63 to 2.64 Å), 11.1 Sc–Sc (3.65 Å) and 8.4 Sc–Se (2.63 to 2.73 Å) bonds per nm², for the two new faces together.", "The slab is bare and stoichiometric. A learned potential (PET-OMat) chose its cut and starting positions, from which r²SCAN relaxed it. A reconstruction may have been missed, and no other thickness was tried."], "caution": "The crystal's structure or ground state is in some doubt; see the notes after the results.", "values": {"surface_energy_J_per_m2": 0.75, "work_function_eV": 3.32, "tensile_surface_stress_averaged_over_directions_N_per_m": 1.6, "outer_atoms_move_out_from_slab_middle_A": {"Se": 0.17}}, "structure": {"cell": {"a": 3.714, "b": 5.268, "c": 18.603}, "sites": [["Sc", "2a", 0, 0, 0], ["Sc", "4i", 0, 0, 0.1997], ["Sc", "4i", 0, 0, 0.3928], ["Se", "2d", 0.5, 0, 0.5], ["S", "4j", 0.5, 0, 0.1002], ["S", "4j", 0.5, 0, 0.2975]], "relaxed_in": "r²SCAN", "starting_structure": "a calculated one from the Alexandria database", "slab": {"atoms": 60, "thickness_A": 15.2, "surface_cell": {"a": 7.43, "b": 9.84, "gamma": 79.1}}}, "ground_state": {"method": "r²SCAN", "program": "dft", "energy_above_hull_meV_per_atom": 42, "magnetic_order": "none"}, "notes_on_the_results": {"notes": ["Another cut of this face gives 0.81 J/m², as the mean of its two sides.", "The remaining notes are on the crystal's structure and ground state.", "Another structure of this formula, one from Alexandria in space group R-3m, lies 9 meV per atom below the crystal."]}, "run_times": {"this_property": ["The learned potential PET-OMat, first guess at the structure, which DFT may not use (10 atoms): 13 s on 4 vCPUs (Intel Xeon).", "The learned potential PET-OMat, screening and relaxations of candidate slabs, 3 runs (at most 112 atoms): from 45 s (1 face) to 2.4 min (14 faces) on 16 vCPUs, summing to 4.2 min.", "r²SCAN relaxation in a fixed cell, 4 runs (cell with vacuum): from 23 s (40 atoms, 35 k-points, 5 steps) to 89 s (60 atoms, 20 k-points, 5 steps) on 16 vCPUs (AMD EPYC), summing to 3.8 min.", "r²SCAN single point, 8 runs: from 24 s (10 atoms, 1,125 k-points) to 76 s (60 atoms, 48 k-points, cell with vacuum) on 16 vCPUs, summing to 6.5 min.", "Together these used 3.9 vCPU-hours.", "These runs were for 4 cuts of its faces together."]}}